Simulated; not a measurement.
{"formula": "CuNi3O6", "space_group": "Cmmm", "property": "optical response and colour of a metal", "method": {"name": "r²SCAN+U (U = 3 eV on Cu and 2.4 eV on Ni)", "program": "dft", "known_error": "In our tests on 21 metals, its reflectance near 633 nm missed the measured one by 4 percentage points in the median, but by 19 to 28 in copper, TiN and AuAl₂, and in an earlier test by 38 in VN."}, "notes": ["The spectrum is that of independent particles, without local fields or spin–orbit coupling. The free electrons' damping isn't calculated, but taken as 0.1 eV. The transitions between bands are smeared by 0.1 eV, and their lifetimes, which would smooth peaks and dips, are left out.", "A reflectance is a flat surface's at normal incidence, and the colour is that of its mirror reflection in daylight. They and ε are means over polarisations. The film is free-standing and has that mean ε, and the sunlight is AM1.5G. The sphere is far smaller than the wavelength, and a value for a range is a mean over photon energy. The dip is the lowest clear local minimum from 390 to 750 nm, and its place is only rough.", "These are the figures of the magnetic order that is given, and can change much with that order. The plasma energy and colour can be far off if the moments are false.", "The lowest plasmon is taken as the first energy at which ε₁ rises through zero with an ε₂ under 2, or under 5 if that zero is sharp. The strongest peak of energy loss can lie far higher. Over 8 eV ε₁ often grazes zero, so the plasmon can be many eV wide, and another zero could have counted. Its energy hasn't been tested against measurement.", "The remaining notes are on the crystal's structure and ground state.", "r²SCAN+U can choose the wrong magnetic order, or give one to a crystal that really has none."], "caution": "The crystal's structure or ground state is in some doubt; see the notes after the results.", "structure": {"cell": {"a": 6.881, "b": 9.386, "c": 2.846}, "sites": [["Cu", "2a", 0, 0, 0], ["Ni", "2b", 0.5, 0, 0], ["Ni", "4f", 0.25, 0.25, 0.5], ["O", "4j", 0, 0.1522, 0.5], ["O", "8p", 0.1929, 0.3711, 0]], "relaxed_in": "r²SCAN+U (U = 3 eV on Cu and 2.4 eV on Ni)", "starting_structure": "a calculated one from the Open Quantum Materials Database"}, "values": {"unscreened_plasma_energy_of_free_electrons_eV": 1.61, "least_unscreened_plasma_energy_over_polarisations_eV": 0.54, "polarisation_of_plasmon_and_onset": "along c", "lowest_plasmon_eV": 8.64, "interband_onset_eV": null, "reflectance_percent": {"450 nm": 37, "550 nm": 38, "633 nm": 39, "650 nm": 39}, "permittivity_at_633_nm": {"ε1": 5.3, "ε2": 12}, "dip_in_reflectance": {"wavelength_nm": 490, "reflectance_percent": 35}, "interband_ε2": {"0.5 eV": 15, "0.75 eV": 17, "1 eV": 16, "1.25 eV": 17, "1.5 eV": 14, "2 eV": 12, "3 eV": 9.6, "5 eV": 4.0}, "colour_CIELAB": {"L*": 68, "a*": 2, "b*": 2, "C*": 3}, "sunlight_absorbed_by_an_opaque_piece_percent": 58, "daylight_through_a_10_nm_film_percent": 39, "width_of_hyperbolic_range_eV": 0.0, "absorption_of_a_small_sphere_in_water_um2_per_um3": {"400 to 700 nm": 17, "700 to 1350 nm": 7.4}, "mean_interband_ε2_from_800_to_2500_nm": 16}, "ground_state": {"method": "r²SCAN+U", "program": "dft", "energy_above_hull_meV_per_atom": 144, "magnetic_order": "ferrimagnetic"}, "notes_on_the_results": {"notes": ["The free electrons' plasma energy is 1.61 eV (1.9 along a, 0.5 along b and 2.0 along c). The plasmon is given for light polarised along c, where the crystal conducts best. That polarisation's ε₁ first rises through zero at 0.55 eV, but with an ε₂ of 23 that is too damped to count as a plasmon. The lowest zero that is sharp, or has little loss, is the plasmon at 8.64 eV. By axis, the lowest plasmons are: 6.61 eV (a zero at 0.44 eV is too damped) along a, 7.23 eV (a zero at 5.14 eV is too damped) along b and none under 8 eV (a zero at 0.55 eV is too damped) along c.", "Up to 8 eV, the mean ε₂ of the transitions between bands has a local peak of 19 at 0.9 eV. For light polarised along c, the ε₂ of the transitions between bands is already over 1 at 0.3 eV, the lowest energy that is looked at, so no onset is given. A clear window, in which it stays under 1 just above the plasmon, is looked for only where the plasmon lies under 5 eV.", "At 633 nm, depending on the polarisation, it reflects 38% along a, 44% along b and 36% along c, a contrast of 8 points.", "Between 0.5 and 5 eV, a small sphere of it in water absorbs with its most prominent peak at 4.99 eV, where its cross-section for each volume is 89 μm² per μm³ and ε is −1.4 + 4.9i for the polarisation that absorbs most. The sphere's plasmon needs ε₁ near −3.5 and a small ε₂.", "From 5.15 eV to 6.16 eV, ε₁ is negative for one polarisation and positive for another, and that is the widest of several such stretches. But to count as hyperbolic it has to be larger in size than ε₂ in both, and no such range is 0.05 eV wide. Within that stretch it comes nearest at 5.33 eV, where ε is −1.0 + 3.9i along a, 0.85 + 3.2i along b and 0.50 + 3.3i along c.", "The remaining notes are on the crystal's structure and ground state.", "The crystal comes out as a metal with its U, which suits insulators: a U favours moments, and an order of charges or orbitals that would open a gap can be missed."]}, "run_times": {"this_property": ["r²SCAN+U single point with independent-particle optics (10 atoms, 882 k-points, 48 empty bands, spin-polarised): 18 min on 16 vCPUs (AMD EPYC)."]}}